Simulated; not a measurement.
{"series": "The ions of M(CO)3(NO), in the gas", "what_changes": "the central atom, M", "about": "These values are gathered from the members' own records, and the series may have further members that aren't given here. A pair of members is compared in the methods that have both. The methods disagree on it if two put it in opposite orders, each by more than any stated margin, and it's otherwise too close to tell if one is within that margin. Signs are counted likewise. A percentage is null where the mean size is within the margin. Agreement between methods doesn't show that they're right.", "quantities": [{"quantity": "the vertical ionisation energy, in eV", "methods_and_checks": ["Single points in PySCF, in a triple-zeta basis with diffuse functions (quadruple zeta for CCSD(T)), on ωB97X-D3(BJ) structures, with a shared spin–orbit shift and, unless the value is vertical, zero-point energy. A member may never have been made. The check that follows covers only the members that are marked as within it. On 24 measured vertical ionisation energies of transition metals' compounds (d⁰ and d¹⁰ halides and oxides, metallocenes and two carbonyls), ωB97M-V is off by a mean of 0.22 eV (2.3%), which passes the limit of 5% that was set beforehand, as do its trends."], "members": [{"member": "Co(CO)3(NO)", "note": "It's within the check. ωB97M-V's vertical ionisation energy is 0.50 eV (6%) below the measured value that our check had for this molecule. CCSD(T) is within 0.24 eV of it. In ωB97M-V, Co(CO)3(NO)⁺ at the neutral's structure is a mixture of spins (⟨S²⟩ is 1.25, against 0.75 for a pure doublet), and no energy is corrected for that. Its own record has more doubts.", "ωB97M-V": 8.25, "PBE0-D3(BJ)": 8.47, "r²SCAN-D4": 8.84, "B2GP-PLYP-D3(BJ)": 8.23, "CCSD(T)": 8.51}, {"member": "Rh(CO)3(NO)", "note": "The double hybrid lies 1.29 eV outside the other functionals' range for this value. Either side may be wrong, as where one determinant describes a species badly. In the reference determinant of B2GP-PLYP-D3(BJ), Rh(CO)3(NO)⁺ at the neutral's structure is a mixture of spins (⟨S²⟩ is 1.31, against 0.75 for a pure doublet), which makes B2GP-PLYP-D3(BJ) less sure. Its own record has more doubts.", "ωB97M-V": 8.7, "PBE0-D3(BJ)": 8.85, "r²SCAN-D4": 8.97, "B2GP-PLYP-D3(BJ)": 10.26}, {"member": "Ir(CO)3(NO)", "ωB97M-V": 8.84, "PBE0-D3(BJ)": 8.98, "r²SCAN-D4": 9.04, "B2GP-PLYP-D3(BJ)": 9.4}], "agreement": {"margin": 0.05, "all methods": {"on_each_member's_sign": {"agree": 3, "disagree": 0}, "on_each_pair's_order": {"agree": 2, "disagree": 1}}, "PBE0-D3(BJ) against ωB97M-V": {"on_each_member's_sign": {"agree": 3, "disagree": 0}, "on_each_pair's_order": {"agree": 3, "disagree": 0}, "mean_difference": 0.17, "mean_absolute_difference_as_percent_of_the_mean_size": 2.0, "mean_absolute_difference_in_changes_between_members_as_percent_of_their_mean_size": 13.6}, "r²SCAN-D4 against ωB97M-V": {"on_each_member's_sign": {"agree": 3, "disagree": 0}, "on_each_pair's_order": {"agree": 3, "disagree": 0}, "mean_difference": 0.353, "mean_absolute_difference_as_percent_of_the_mean_size": 4.1, "mean_absolute_difference_in_changes_between_members_as_percent_of_their_mean_size": 66.1}, "B2GP-PLYP-D3(BJ) against ωB97M-V": {"on_each_member's_sign": {"agree": 3, "disagree": 0}, "on_each_pair's_order": {"agree": 2, "disagree": 1}, "mean_difference": 0.7, "mean_absolute_difference_as_percent_of_the_mean_size": 8.3, "mean_absolute_difference_in_changes_between_members_as_percent_of_their_mean_size": 267.8}}}, {"quantity": "the adiabatic ionisation energy, in eV", "methods_and_checks": ["Single points in PySCF, in a triple-zeta basis with diffuse functions (quadruple zeta for CCSD(T)), on ωB97X-D3(BJ) structures, with a shared spin–orbit shift and, unless the value is vertical, zero-point energy. A member may never have been made. Each ion has the lowest form that any start reached. Other isomers weren't searched for, and may lie lower. The check that follows covers only the members that are marked as within it. On 23 measured adiabatic ionisation energies of transition metals' compounds (small oxides, carbonyls, Cp compounds and three monofluorides), ωB97M-V is off by a mean of 0.22 eV (2.9%), which passes the limit of 5% that was set beforehand, as do its trends."], "members": [{"member": "Co(CO)3(NO)", "note": "ωB97M-V is 0.73 eV from CCSD(T) for this value, so the main value is unsure. CCSD(T) is unsure, since its triples move it by 0.82 eV for this value. Its own record has more doubts.", "ωB97M-V": 7.56, "PBE0-D3(BJ)": 7.96, "r²SCAN-D4": 8.75, "B2GP-PLYP-D3(BJ)": 7.83, "CCSD(T)": 8.28}, {"member": "Rh(CO)3(NO)", "note": "ωB97M-V lies 0.43 eV outside the other functionals' range for this value, so the main value is unsure. In smaller compounds of transition metals where it did so, CCSD(T) usually lay towards the others.", "ωB97M-V": 7.26, "PBE0-D3(BJ)": 7.69, "r²SCAN-D4": 8.21, "B2GP-PLYP-D3(BJ)": 8.67}, {"member": "Ir(CO)3(NO)", "note": "ωB97M-V lies 0.40 eV outside the other functionals' range for this value, so the main value is unsure. In smaller compounds of transition metals where it did so, CCSD(T) usually lay towards the others.", "ωB97M-V": 7.8, "PBE0-D3(BJ)": 8.2, "r²SCAN-D4": 8.56, "B2GP-PLYP-D3(BJ)": 8.68}], "agreement": {"margin": 0.05, "all methods": {"on_each_member's_sign": {"agree": 3, "disagree": 0}, "on_each_pair's_order": {"agree": 0, "disagree": 2, "too_close_to_tell": 1}}, "PBE0-D3(BJ) against ωB97M-V": {"on_each_member's_sign": {"agree": 3, "disagree": 0}, "on_each_pair's_order": {"agree": 3, "disagree": 0}, "mean_difference": 0.41, "mean_absolute_difference_as_percent_of_the_mean_size": 5.4, "mean_absolute_difference_in_changes_between_members_as_percent_of_their_mean_size": 5.6}, "r²SCAN-D4 against ωB97M-V": {"on_each_member's_sign": {"agree": 3, "disagree": 0}, "on_each_pair's_order": {"agree": 2, "disagree": 1}, "mean_difference": 0.967, "mean_absolute_difference_as_percent_of_the_mean_size": 12.8, "mean_absolute_difference_in_changes_between_members_as_percent_of_their_mean_size": 79.6}, "B2GP-PLYP-D3(BJ) against ωB97M-V": {"on_each_member's_sign": {"agree": 3, "disagree": 0}, "on_each_pair's_order": {"agree": 1, "disagree": 1, "too_close_to_tell": 1}, "mean_difference": 0.853, "mean_absolute_difference_as_percent_of_the_mean_size": 11.3, "mean_absolute_difference_in_changes_between_members_as_percent_of_their_mean_size": 211.1}}}, {"quantity": "the adiabatic electron affinity, in eV", "methods_and_checks": ["Single points in PySCF, in a triple-zeta basis with diffuse functions (quadruple zeta for CCSD(T)), on ωB97X-D3(BJ) structures, with a shared spin–orbit shift and, unless the value is vertical, zero-point energy. A member may never have been made. Each ion has the lowest form that any start reached. Other isomers weren't searched for, and may lie lower. The check that follows covers only the members that are marked as within it. On 36 measured adiabatic electron affinities of transition metals' compounds (mostly oxides and carbonyls, with only two halides), ωB97M-V is off by a mean of 0.20 eV (9.8%), which passes the limit of 12% that was set beforehand, as do its trends."], "members": [{"member": "Co(CO)3(NO)", "note": "In ωB97M-V, Co(CO)3(NO) is a mixture of spins (⟨S²⟩ is 0.76, against 0.00 for a pure singlet), and no energy is corrected for that. In ωB97M-V, Co(CO)3(NO)⁻ is a mixture of spins (⟨S²⟩ is 1.05, against 0.75 for a pure doublet), and no energy is corrected for that.", "ωB97M-V": 1.12, "PBE0-D3(BJ)": 1.32, "r²SCAN-D4": 1.45, "B2GP-PLYP-D3(BJ)": 1.09, "CCSD(T)": 1.12}, {"member": "Rh(CO)3(NO)", "note": "The double hybrid lies 0.73 eV outside the other functionals' range for this value. Either side may be wrong, as where one determinant describes a species badly. In the reference determinant of B2GP-PLYP-D3(BJ), Rh(CO)3(NO)⁻ is a mixture of spins (⟨S²⟩ is 1.14, against 0.75 for a pure doublet), which makes B2GP-PLYP-D3(BJ) less sure.", "ωB97M-V": 1.54, "PBE0-D3(BJ)": 1.63, "r²SCAN-D4": 1.66, "B2GP-PLYP-D3(BJ)": 0.81}, {"member": "Ir(CO)3(NO)", "note": "In the reference determinant of B2GP-PLYP-D3(BJ), Ir(CO)3(NO)⁻ is a mixture of spins (⟨S²⟩ is 1.11, against 0.75 for a pure doublet), which makes B2GP-PLYP-D3(BJ) less sure.", "ωB97M-V": 1.46, "PBE0-D3(BJ)": 1.57, "r²SCAN-D4": 1.6, "B2GP-PLYP-D3(BJ)": 0.92}], "agreement": {"margin": 0.05, "all methods": {"on_each_member's_sign": {"agree": 3, "disagree": 0}, "on_each_pair's_order": {"agree": 0, "disagree": 3}}, "PBE0-D3(BJ) against ωB97M-V": {"on_each_member's_sign": {"agree": 3, "disagree": 0}, "on_each_pair's_order": {"agree": 3, "disagree": 0}, "mean_difference": 0.133, "mean_absolute_difference_as_percent_of_the_mean_size": 9.7, "mean_absolute_difference_in_changes_between_members_as_percent_of_their_mean_size": 26.2}, "r²SCAN-D4 against ωB97M-V": {"on_each_member's_sign": {"agree": 3, "disagree": 0}, "on_each_pair's_order": {"agree": 3, "disagree": 0}, "mean_difference": 0.197, "mean_absolute_difference_as_percent_of_the_mean_size": 14.3, "mean_absolute_difference_in_changes_between_members_as_percent_of_their_mean_size": 50.0}, "B2GP-PLYP-D3(BJ) against ωB97M-V": {"on_each_member's_sign": {"agree": 3, "disagree": 0}, "on_each_pair's_order": {"agree": 0, "disagree": 3}, "mean_difference": -0.433, "mean_absolute_difference_as_percent_of_the_mean_size": 31.6, "mean_absolute_difference_in_changes_between_members_as_percent_of_their_mean_size": 166.7}}}, {"quantity": "the peak of the total cross section for ionisation by electrons, in Å²", "methods_and_checks": ["The binary-encounter-Bethe (BEB) model, on PySCF's Hartree–Fock orbitals with its threshold moved to DFT's ionisation energy, or on G₀W₀'s levels from ωB97X-D3(BJ). Both have core potentials beyond Ne. On 1 measured peak cross section of a transition metal's compound, BEB on Hartree–Fock's levels is off by 0.30 Å² (2.0%), but that is too few to judge."], "members": [{"member": "Co(CO)3(NO)", "note": "In ωB97M-V, Co(CO)3(NO) is a mixture of spins (⟨S²⟩ is 0.76, against 0.00 for a pure singlet), and no energy is corrected for that.", "BEB on Hartree–Fock's levels": 12.6, "BEB on G₀W₀'s levels": 15.8}, {"member": "Rh(CO)3(NO)", "BEB on Hartree–Fock's levels": 15.2, "BEB on G₀W₀'s levels": 18.0}, {"member": "Ir(CO)3(NO)", "BEB on Hartree–Fock's levels": 15.3, "BEB on G₀W₀'s levels": 18.1}], "agreement": {"BEB on G₀W₀'s levels against BEB on Hartree–Fock's levels": {"on_each_member's_sign": {"agree": 3, "disagree": 0}, "on_each_pair's_order": {"agree": 3, "disagree": 0}, "mean_difference": 2.93, "mean_absolute_difference_as_percent_of_the_mean_size": 20.4, "mean_absolute_difference_in_changes_between_members_as_percent_of_their_mean_size": 14.8}}}, {"quantity": "the mean static electronic polarisability, in Å³", "methods_and_checks": ["ωB97M-V without its VV10 term, in PySCF, with all electrons in x2c-TZVPPall and diffuse functions. The polarisability is the electronic part alone, from the dipole in small static fields. The check that follows covers only the members that are marked as within it. On 16 measured polarisabilities (of hydrides, halides, three metallocenes and OsO4), ωB97M-V is off by a mean of 0.31 Å³ (3.6%), which passes the limit of 6% that was set beforehand, as do its trends."], "members": [{"member": "Co(CO)3(NO)", "note": "In ωB97M-V, Co(CO)3(NO) is a mixture of spins (⟨S²⟩ is 0.76, against 0.00 for a pure singlet), and no energy is corrected for that.", "ωB97M-V": 13.6}, {"member": "Rh(CO)3(NO)", "ωB97M-V": 14.8}, {"member": "Ir(CO)3(NO)", "ωB97M-V": 15.0}]}]}